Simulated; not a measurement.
{"formula": "AgNiSbS3", "space_group": "P2_12_12_1", "property": "point defect", "of": {"defect": "Ag vacancy"}, "method": {"name": "DD-RSH-CAM supercell at one k-point, with the atoms held where r²SCAN left them after a search in PBEsol, and corrected for its size", "program": "VASP 6.6.1, with our DFT code for the band gap and the permittivities, and pydefect 0.10.1 for the correction"}, "notes": ["Charges from +1 to −1 were calculated, in a supercell of 96 atoms whose images lie 12.8 Å apart. There, at one mean-value k-point, away from Γ, VASP relaxed seven defect structures with PBEsol, and then, with r²SCAN, the best at each charge that the defect held. A relaxation stops, often at its first step in the second functional, once it is predicted to gain under 4 meV more in the first or 8 meV in the second, and that gain is counted. One that runs out of steps may have up to 50 meV left. The size correction (after Kumagai and Oba) uses a static permittivity of 15 to 21 by axis.", "The remaining notes are on the crystal's structure and ground state.", "r²SCAN puts Cu's and Ag's filled d levels too high, so such a compound's gap is typically 0.6 to 1.1 eV too narrow, and can close."], "caution": "Some of these results are doubtful; see the notes after them.", "values": {"stable_charges": null, "transition_levels": null}, "structure": {"cell": {"a": 5.075, "b": 7.727, "c": 13.024}, "sites": [["Ag", "4a", 0.0277, 0.1283, 0.4399], ["Ni", "4a", 0.018, 0.6125, 0.7445], ["Sb", "4a", -0.0054, 0.1524, 0.1333], ["S", "4a", 0.1638, 0.1246, 0.911], ["S", "4a", 0.1952, 0.3563, 0.7097], ["S", "4a", 0.2126, 0.6047, 0.8942]], "relaxed_in": "r²SCAN", "starting_structure": "a calculated one from the Open Quantum Materials Database"}, "ground_state": {"method": "r²SCAN", "program": "our DFT code", "energy_above_hull_meV_per_atom": 33, "magnetic_order": "none"}, "notes_on_the_results": {"notes": ["VASP then ran DD-RSH-CAM on three of the defect's structures and on the perfect cell, with the atoms held. Those are the states that were stable in r²SCAN or might become so, and the hybrid hasn't tested any other charge. The valence-band top is the perfect cell's highest level, moved by r²SCAN's step from its k-point to the true top, and the gap of 2.2 eV is DD-RSH-CAM's by our DFT code. These values leave out spin–orbit coupling, which narrows the ground state's gap by 0.02 eV. DD-RSH-CAM's share of exact exchange falls from 100% at short range to 8% at long range, which is the inverse of the crystal's electronic permittivity, and is half way between at 0.4 Å. Where a band edge is made of d levels whose shell isn't full, DD-RSH-CAM's gap can be far too wide: by 1 to 3 eV in the monoxides from MnO to NiO (Liu et al., 2020, J. Phys.: Condens. Matter 32, 015502). In our tests it is 0.7 eV too wide in TiO₂, whose shell is empty, and in LiCoO₂, whose cobalt has no moment, it is 6.5 eV where HSE06 gives 4.2.", "Its levels in DD-RSH-CAM aren't settled, since not every run finished soundly.", "Counting from the valence-band top, the study from r²SCAN's energies, in HSE06's gap of 1.7 eV, has (0/−1) shallow, about 0.065 eV from the valence-band top by a hydrogen-like model.", "These further numbers aren't settled. By DD-RSH-CAM's own states, at +1 and −1, (+1/−1) lies 0.02 eV above the valence-band top."], "on_the_method": {"known_error": "This sort of defect wasn't checked systematically, but donors' levels deeper than 0.1 eV were 0.4 eV from measured ones on average, and anion vacancies' 0.2 eV."}}, "run_times": {"this_property": ["Our DFT code, r²SCAN DFPT permittivity and Born charges with their ground state (24 atoms, 80 k-points, further k-points of its own for the field's response): 2.3 min on 16 vCPUs (Intel Xeon).", "Our DFT code, RPA@r²SCAN dielectric matrix at one q-point with its ground state (24 atoms, 2 k-points, 2,131 empty bands, 100 eV screening cutoff): 2.7 min on 16 vCPUs (Intel Xeon).", "Our DFT code, DD-RSH-CAM single point (24 atoms, 30 k-points): 7.1 min on 32 vCPUs (Intel Xeon).", "Our DFT code, DD-RSH-CAM's screened stand-in single point with band energies (24 atoms, 30 k-points, bands at 7 k-points): 7.3 min on 32 vCPUs (Intel Xeon).", "Our DFT code, r²SCAN single point (24 atoms, 24 k-points): 36 s on 4 vCPUs (Intel Xeon).", "Our DFT code, HSE06 single point with band energies (24 atoms, 30 k-points, bands at 7 k-points): 3.8 min on 32 vCPUs (AMD EPYC).", "Our DFT code, r²SCAN single point with band energies (24 atoms, 48 k-points, bands at 4 k-points): 69 s on 4 vCPUs (Intel Xeon).", "Our DFT code, r²SCAN DFPT Γ-point phonons, permittivity and Born charges with their ground state (24 atoms, 80 k-points, further k-points of its own for the field's response): 9.6 min on 16 vCPUs (Intel Xeon).", "pydefect, finite-size charge corrections, 8 runs: 2 to 3 s each on 4 vCPUs, summing to 17 s.", "Its runs, timed or not, include those on the perfect crystal, and the semilocal search for the defect's structures."]}}